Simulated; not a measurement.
{"formula": "Ba4Pt3O9", "space_group": "P1", "property": "effective masses", "method": {"name": "r²SCAN without spin–orbit coupling or phonons, as the bare bands' conductivity masses, averaged over each edge's carriers at 300 K", "program": "The DFT code and BoltzTraP2 26.3.1"}, "notes": ["A carrier's mass is the harmonic mean over directions.", "The distance to the next band is the least at one k-point, among the states within 0.1 eV of the edge.", "A density-of-states mass gives the effective density of states at 300 K, and can lie under the conductivity mass where a band isn't parabolic.", "Spin–orbit coupling on its heavy atoms can change the masses markedly.", "Values are capped at 50 mₑ. A heavier mass is only rough, and the interpolation's noise can make it far too light.", "Coordinates of k are in the reciprocal axes of the conventional cell.", "The remaining notes are on the crystal's structure and ground state.", "In our tests on compounds of Rh, Ir, Pd, Pt or Au with oxygen or a halogen, the gap in r²SCAN was typically 30 to 50% narrower than HSE06's, which may itself be too wide."], "caution": "Some of these results are doubtful; see the notes after them.", "structure": {"cell": {"a": 8.625, "b": 10.063, "c": 10.143, "alpha": 60.35, "beta": 89.81, "gamma": 89.71}, "sites": [["Ba", "1a", 0, 0, 0], ["Ba", "1a", -0.0002, 0.6528, 0.6919], ["Ba", "1a", 0.0015, 0.2883, 0.3358], ["Ba", "1a", 0.2513, 0.6898, 0.0032], ["Ba", "1a", 0.2509, 0.972, 0.3419], ["Ba", "1a", 0.2531, 0.3096, 0.6539], ["Ba", "1a", 0.499, 0.3356, 0.3128], ["Ba", "1a", 0.5014, 0.9915, 0.0178], ["Ba", "1a", 0.5033, 0.6278, 0.6704], ["Ba", "1a", 0.7485, 0.985, 0.3292], ["Ba", "1a", 0.7506, 0.6726, 0.0035], ["Ba", "1a", 0.7522, 0.3109, 0.6751], ["Pt", "1a", 0.0067, 0.5704, 0.4122], ["Pt", "1a", 0.1557, 0.9857, 0.6741], ["Pt", "1a", 0.2512, 0.3975, 0.9309], ["Pt", "1a", 0.3453, 0.6508, 0.3365], ["Pt", "1a", 0.4943, 0.9821, 0.5981], ["Pt", "1a", 0.5902, 0.3213, 0.0088], ["Pt", "1a", 0.6686, 0.6493, 0.3364], ["Pt", "1a", 0.8322, 0.9856, 0.6752], ["Pt", "1a", 0.9125, 0.3194, 0.0088], ["O", "1a", 0.024, 0.1413, 0.1772], ["O", "1a", 0.067, 0.3229, 0.8568], ["O", "1a", 0.0682, 0.4703, 0.0096], ["O", "1a", 0.1914, 0.5026, 0.3289], ["O", "1a", 0.1916, 0.6394, 0.4921], ["O", "1a", 0.2301, 0.8285, 0.1745], ["O", "1a", 0.273, 0.0022, 0.8353], ["O", "1a", 0.3062, 0.1297, 0.514], ["O", "1a", 0.3113, 0.8324, 0.6789], ["O", "1a", 0.4342, 0.4766, 0.0018], ["O", "1a", 0.4368, 0.3192, 0.8587], ["O", "1a", 0.4767, 0.1507, 0.1814], ["O", "1a", 0.5069, 0.4838, 0.49], ["O", "1a", 0.5072, 0.6569, 0.1834], ["O", "1a", 0.5066, 0.7899, 0.3508], ["O", "1a", 0.6772, 0.8333, 0.6824], ["O", "1a", 0.6797, 0.13, 0.5208], ["O", "1a", 0.7159, 0.9993, 0.8361], ["O", "1a", 0.7508, 0.1778, 0.0028], ["O", "1a", 0.751, 0.3268, 0.1526], ["O", "1a", 0.7525, 0.4779, 0.8524], ["O", "1a", 0.7829, 0.8218, 0.1731], ["O", "1a", 0.8207, 0.6393, 0.4908], ["O", "1a", 0.8248, 0.5025, 0.3305], ["O", "1a", 0.9932, 0.141, 0.6606], ["O", "1a", 0.995, 0.9699, 0.5251], ["O", "1a", 0.9949, 0.8399, 0.8276]], "relaxed_in": "r²SCAN", "starting_structure": "a calculated one from the Materials Project"}, "values": {"electron_mass_mₑ": 2.7, "electron_masses_by_direction_mₑ": {"at 24° from the normal to the bc plane": 1.4, "at 16° from the normal to the ac plane": 4.6, "at 19° from [111]": 6.1}, "electron_density_of_states_mass_mₑ": 2.4, "effective_density_of_conduction_states_at_300_K_per_cm3": 9.5e+19, "conduction_bottom_at": "Γ", "distance_to_the_next_conduction_band_eV": 0.07, "hole_mass_mₑ": 13, "hole_masses_by_direction_mₑ": {"at 3° from a": 5.3, "at 11° from the normal to the ab plane": 31, "at 11° from b": "over 50"}, "hole_density_of_states_mass_mₑ": 9.9, "effective_density_of_valence_states_at_300_K_per_cm3": 7.8e+20, "valence_top_at": "zone-boundary point k = (0.5, 0, 0.5)", "distance_to_the_next_valence_band_eV": 0.02}, "ground_state": {"method": "r²SCAN", "program": "dft", "energy_above_hull_meV_per_atom": 0, "magnetic_order": "none"}, "notes_on_the_results": {"notes": ["Holes, whose edge lies at the zone-boundary point k = (0.5, 0, 0.5): 5.29 mₑ at 3° from a, 30.6 at 11° from the normal to the ab plane and 88 at 11° from b, with a harmonic mean of 12.9. Their density-of-states mass, with all bands and valleys, is 9.86 mₑ. At the edge's own wavevector, the next band lies 0.04 eV lower. Among the states within 0.1 eV of the edge, that vertical distance falls to about 0.02 eV."], "on_the_method": {"known_error": "We have no test on bands as narrow as its holes', whose masses depend strongly on the functional, and whose real carriers often hop as small polarons."}}, "run_times": {"this_property": ["r²SCAN single point with band energies, 6 runs (48 atoms, 18 k-points): from 26 s (bands at 1 k-point) to 9.7 min (bands at 320 k-points) on 16 vCPUs (Intel Xeon), summing to 31 min.", "BoltzTraP2, band interpolation and Boltzmann transport (48 atoms, 17 bands, 528 irreducible k-points): 7 s on 4 vCPUs (AMD EPYC).", "Together these used 8.3 vCPU-hours."]}}